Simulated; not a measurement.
{"series": "Monolayers with Mo on the site of an anion beside a vacancy on the site of an anion across the layer", "what_changes": "the host", "about": "These values are gathered from the members' own records, and the series may have further members that aren't given here. A pair of members is compared in the methods that have both. The methods disagree on it if two put it in opposite orders, each by more than any stated margin, and it's otherwise too close to tell if one is within that margin. Signs are counted likewise. A percentage is null where the mean size is within the margin. Agreement between methods doesn't show that they're right.", "quantities": [{"quantity": "the neutral defect's formation energy, with every element from its own phase, in eV", "methods_and_checks": ["Plane-wave DFT, of single defects or pairs in free-standing monolayers, in cells of 72 to 252 sites at Γ, with no spin–orbit coupling. Each charge's lowest shape and spin was searched for, and charged cells are corrected to a lone defect. HSE06, r²SCAN+rVV10 and rev-vdW-DF2 are relaxed on their own lattices. The screened hybrid, whose exact exchange follows the sheet's screening, is a single point on HSE06's structure. X_Y is X on a site of Y, v a vacancy, ad an adatom and i an interstitial. The levels missed their lab check, by about 15% of the gap against 12 that were measured on substrates, and ordered those no better than chance. HSE06's type of doping was right in 24 of 26 cases. No formation energy was checked against a measurement."], "members": [{"member": "Mo_S–v_S(across) in MoS₂", "note": "At the charge 0, r²SCAN+rVV10 has another shape or spin than HSE06, and rev-vdW-DF2 starts from that.", "HSE06": 8.0, "r²SCAN+rVV10": 8.29, "rev-vdW-DF2": 7.99}, {"member": "Mo_Se–v_Se(across) in MoSe₂", "HSE06": 7.47, "r²SCAN+rVV10": 7.51, "rev-vdW-DF2": 7.08}, {"member": "Mo_Te–v_Te(across) in MoTe₂", "HSE06": 5.99, "r²SCAN+rVV10": 5.97, "rev-vdW-DF2": 5.58}], "agreement": {"margin": 0.1, "all methods": {"on_each_member's_sign": {"agree": 3, "disagree": 0}, "on_each_pair's_order": {"agree": 3, "disagree": 0}}, "r²SCAN+rVV10 against HSE06": {"on_each_member's_sign": {"agree": 3, "disagree": 0}, "on_each_pair's_order": {"agree": 3, "disagree": 0}, "mean_difference": 0.103, "mean_absolute_difference_as_percent_of_the_mean_size": 1.6, "mean_absolute_difference_in_changes_between_members_as_percent_of_their_mean_size": 15.4}, "rev-vdW-DF2 against HSE06": {"on_each_member's_sign": {"agree": 3, "disagree": 0}, "on_each_pair's_order": {"agree": 3, "disagree": 0}, "mean_difference": -0.27, "mean_absolute_difference_as_percent_of_the_mean_size": 3.8, "mean_absolute_difference_in_changes_between_members_as_percent_of_their_mean_size": 19.9}}}, {"quantity": "the (+1/0) level, in eV above the middle of each method's own gap", "methods_and_checks": ["Plane-wave DFT, of single defects or pairs in free-standing monolayers, in cells of 72 to 252 sites at Γ, with no spin–orbit coupling. Each charge's lowest shape and spin was searched for, and charged cells are corrected to a lone defect. HSE06, r²SCAN+rVV10 and rev-vdW-DF2 are relaxed on their own lattices. The screened hybrid, whose exact exchange follows the sheet's screening, is a single point on HSE06's structure. X_Y is X on a site of Y, v a vacancy, ad an adatom and i an interstitial. The levels missed their lab check, by about 15% of the gap against 12 that were measured on substrates, and ordered those no better than chance. HSE06's type of doping was right in 24 of 26 cases. No formation energy was checked against a measurement."], "members": [{"member": "Mo_S–v_S(across) in MoS₂", "note": "HSE06's gap is 2.22 eV. At the charge 0, r²SCAN+rVV10 has another shape or spin than HSE06, and rev-vdW-DF2 starts from that.", "HSE06": -0.59, "screened hybrid": -0.53, "r²SCAN+rVV10": -0.54, "rev-vdW-DF2": -0.59}, {"member": "Mo_Se–v_Se(across) in MoSe₂", "note": "HSE06's gap is 1.98 eV.", "HSE06": -0.57, "screened hybrid": -0.55, "r²SCAN+rVV10": -0.56, "rev-vdW-DF2": -0.62}, {"member": "Mo_Te–v_Te(across) in MoTe₂", "note": "HSE06's gap is 1.57 eV.", "HSE06": -0.43, "screened hybrid": -0.42, "r²SCAN+rVV10": -0.44, "rev-vdW-DF2": -0.51}], "agreement": {"margin": 0.1, "all methods": {"on_each_member's_sign": {"agree": 3, "disagree": 0}, "on_each_pair's_order": {"agree": 1, "disagree": 0, "too_close_to_tell": 2}}, "screened hybrid against HSE06": {"on_each_member's_sign": {"agree": 3, "disagree": 0}, "on_each_pair's_order": {"agree": 2, "disagree": 0, "too_close_to_tell": 1}, "mean_difference": 0.03, "mean_absolute_difference_as_percent_of_the_mean_size": 5.7, "mean_absolute_difference_in_changes_between_members_as_percent_of_their_mean_size": 31.2}, "r²SCAN+rVV10 against HSE06": {"on_each_member's_sign": {"agree": 3, "disagree": 0}, "on_each_pair's_order": {"agree": 1, "disagree": 0, "too_close_to_tell": 2}, "mean_difference": 0.0167, "mean_absolute_difference_as_percent_of_the_mean_size": 4.4, "mean_absolute_difference_in_changes_between_members_as_percent_of_their_mean_size": 37.5}, "rev-vdW-DF2 against HSE06": {"on_each_member's_sign": {"agree": 3, "disagree": 0}, "on_each_pair's_order": {"agree": 1, "disagree": 0, "too_close_to_tell": 2}, "mean_difference": -0.0433, "mean_absolute_difference_as_percent_of_the_mean_size": 8.2, "mean_absolute_difference_in_changes_between_members_as_percent_of_their_mean_size": 50.0}}}, {"quantity": "the (0/-1) level, in eV above the middle of each method's own gap", "methods_and_checks": ["Plane-wave DFT, of single defects or pairs in free-standing monolayers, in cells of 72 to 252 sites at Γ, with no spin–orbit coupling. Each charge's lowest shape and spin was searched for, and charged cells are corrected to a lone defect. HSE06, r²SCAN+rVV10 and rev-vdW-DF2 are relaxed on their own lattices. The screened hybrid, whose exact exchange follows the sheet's screening, is a single point on HSE06's structure. X_Y is X on a site of Y, v a vacancy, ad an adatom and i an interstitial. The levels missed their lab check, by about 15% of the gap against 12 that were measured on substrates, and ordered those no better than chance. HSE06's type of doping was right in 24 of 26 cases. No formation energy was checked against a measurement."], "members": [{"member": "Mo_S–v_S(across) in MoS₂", "note": "HSE06's gap is 2.22 eV. At the charge 0, r²SCAN+rVV10 has another shape or spin than HSE06, and rev-vdW-DF2 starts from that. At the charge -1, r²SCAN+rVV10 has another shape or spin than HSE06, and rev-vdW-DF2 starts from that.", "HSE06": 0.73, "screened hybrid": 0.77, "r²SCAN+rVV10": 0.72, "rev-vdW-DF2": 1.0}, {"member": "Mo_Se–v_Se(across) in MoSe₂", "note": "HSE06's gap is 1.98 eV.", "HSE06": 0.51, "screened hybrid": 0.55, "r²SCAN+rVV10": 0.57, "rev-vdW-DF2": 0.63}, {"member": "Mo_Te–v_Te(across) in MoTe₂", "note": "HSE06's gap is 1.57 eV.", "HSE06": 0.21, "screened hybrid": 0.38, "r²SCAN+rVV10": 0.33, "rev-vdW-DF2": 0.47}], "agreement": {"margin": 0.1, "all methods": {"on_each_member's_sign": {"agree": 3, "disagree": 0}, "on_each_pair's_order": {"agree": 3, "disagree": 0}}, "screened hybrid against HSE06": {"on_each_member's_sign": {"agree": 3, "disagree": 0}, "on_each_pair's_order": {"agree": 3, "disagree": 0}, "mean_difference": 0.0833, "mean_absolute_difference_as_percent_of_the_mean_size": 17.2, "mean_absolute_difference_in_changes_between_members_as_percent_of_their_mean_size": 25.0}, "r²SCAN+rVV10 against HSE06": {"on_each_member's_sign": {"agree": 3, "disagree": 0}, "on_each_pair's_order": {"agree": 3, "disagree": 0}, "mean_difference": 0.0567, "mean_absolute_difference_as_percent_of_the_mean_size": 13.1, "mean_absolute_difference_in_changes_between_members_as_percent_of_their_mean_size": 25.0}, "rev-vdW-DF2 against HSE06": {"on_each_member's_sign": {"agree": 3, "disagree": 0}, "on_each_pair's_order": {"agree": 3, "disagree": 0}, "mean_difference": 0.217, "mean_absolute_difference_as_percent_of_the_mean_size": 44.8, "mean_absolute_difference_in_changes_between_members_as_percent_of_their_mean_size": 28.8}}}]}